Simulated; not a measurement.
{"formula": "Ti5MnIr4", "space_group": "P4/mmm", "property": "electric field gradients and quadrupole couplings", "method": {"name": "r²SCAN", "program": "dft", "known_error": "These runs use's own PAW data, which differ from the ground state's."}, "notes": ["The gradients are for atoms at rest. Vzz is the tensor's principal value of largest size. A coupling is the size of eQVzz/h, for the isotope's tabulated quadrupole moment Q (Stone, IAEA, INDC(NDS)-0833, 2021). A site's number counts its element's sites in the structure's order.", "Spin–orbit coupling is left out, which can move the gradients at and beside Ir. In our tests it moved some heavy elements' by next to nothing, and Bi's in Bi₂Se₃ by over half."], "caution": "Some of these results are doubtful; see the notes after them.", "structure": {"cell": {"a": 2.971, "c": 16.401}, "sites": [["Ti", "1a", 0, 0, 0], ["Ti", "2g", 0, 0, 0.2093], ["Ti", "2g", 0, 0, 0.4128], ["Mn", "1d", 0.5, 0.5, 0.5], ["Ir", "2h", 0.5, 0.5, 0.1102], ["Ir", "2h", 0.5, 0.5, 0.3112]], "relaxed_in": "r²SCAN", "starting_structure": "a calculated one from the Alexandria database"}, "values": {"sites": {"Ti1": {"Vzz_1e21_V_per_m2": -1.09, "asymmetry": 0.0, "isotope": "49Ti", "quadrupole_coupling_size_MHz": 6.52, "highest_NQR_line_MHz": 1.4}, "Ti2": {"Vzz_1e21_V_per_m2": 0.77, "asymmetry": 0.0, "isotope": "49Ti", "quadrupole_coupling_size_MHz": 4.6, "highest_NQR_line_MHz": 0.985}, "Ti3": {"Vzz_1e21_V_per_m2": -0.26, "asymmetry": 0.0, "isotope": "49Ti", "quadrupole_coupling_size_MHz": 1.53, "highest_NQR_line_MHz": 0.327}, "Mn": {"Vzz_1e21_V_per_m2": 4.96, "asymmetry": 0.0, "isotope": "55Mn", "quadrupole_coupling_size_MHz": 39.6, "highest_NQR_line_MHz": 11.9}, "Ir1": {"Vzz_1e21_V_per_m2": 1.78, "asymmetry": 0.0, "Vzz_axis": "along c", "isotope": "191Ir", "quadrupole_coupling_size_MHz": 35.1, "highest_NQR_line_MHz": 17.5}, "Ir2": {"Vzz_1e21_V_per_m2": -2.07, "asymmetry": 0.0, "Vzz_axis": "along c", "isotope": "191Ir", "quadrupole_coupling_size_MHz": 40.8, "highest_NQR_line_MHz": 20.4}}}, "ground_state": {"method": "r²SCAN", "program": "dft", "energy_above_hull_meV_per_atom": 36, "magnetic_order": "none"}, "notes_on_the_results": {"notes": ["At Ir1, a coarser mesh of k-points changes the gradient by 5%.", "At Ir2, a coarser mesh of k-points changes the gradient by 5%.", "By Löwdin's projections in the DFT code, Ir1's d orbitals hold 8.01 electrons, and dxy + dx²−y² − (dxz + dyz)/2 − dz² is −0.14, with z along the axis of Vzz; Ir2's d orbitals hold 7.99 electrons, and dxy + dx²−y² − (dxz + dyz)/2 − dz² is −0.02, with z along the axis of Vzz. These counts move charge from anions to cations, so they compare only between sites with like neighbours, and to about 0.03 electron. A positive imbalance makes Vzz more positive, but uneven p orbitals, which aren't counted, often outweigh it.", "The gradient at Ir1 and Ir2 is less sure than the known error says.", "At Ti1, Ti2, Ti3 and Mn, a coarser mesh of k-points may change the gradient by up to a quarter, or by 0.04 × 10²¹ V/m² where it is small."]}, "run_times": {"this_property": ["r²SCAN single point with electric field gradients (10 atoms, 2,904 k-points): 3.5 min on 4 vCPUs (Intel Xeon).", "r²SCAN single point with electric field gradients on a coarser k-mesh as a check (10 atoms, 1,350 k-points): 65 s on 4 vCPUs (Intel Xeon).", "r²SCAN single point (10 atoms, 576 k-points): 28 s on 4 vCPUs (AMD EPYC).", "Together these used 20 vCPU-minutes."]}}